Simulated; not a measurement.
{"formula": "CaB3O3(OH)5·4H2O", "space_group": "P2_1/c", "property": "the elastic constants, and the bulk, shear and Young's moduli", "method": {"name": "small strains, starting from the crystal as relaxed in BLYP", "program": "our DFT code", "run_in": "BLYP", "as_run": ["Our DFT code strained the relaxed crystal, in BLYP."], "in_general": "The cell is strained slightly along each independent direction, its atoms are relaxed, and the elastic constants are read from the stresses, in the ground state's own method and magnetic order. The moduli are Hill's means for a dense polycrystal at 0 K. They say how a perfect crystal gives at first, and nothing of when it yields or breaks. Our DFT code, VASP or ABINIT gives the forces and stresses, and our own scripts fit the constants to them. Outside our DFT code they also relax the atoms, and they correct VASP's stress for its cutoff.", "caveats": ["The moduli of chains, molecules or separate atoms can depend strongly on how dispersion forces are treated. In our tests on seven such crystals, rVV10 multiplied r²SCAN's bulk modulus by 1.0 to 2.1, most in a noble gas and least in those with hydrogen bonds."]}, "notes": ["Our DFT code strained the relaxed crystal, in BLYP.", "The moduli of chains, molecules or separate atoms can depend strongly on how dispersion forces are treated. In our tests on seven such crystals, rVV10 multiplied r²SCAN's bulk modulus by 1.0 to 2.1, most in a noble gas and least in those with hydrogen bonds."], "values": {"bulk_modulus_in_GPa": 21, "shear_modulus_in_GPa": 14, "Young's_modulus_in_GPa": 35}, "structure": {"cell": {"a": 8.495, "b": 12.488, "c": 10.829, "beta": 113.24}, "sites": [["Ca", "4e", 0.1675, 0.1271, 0.0373], ["H", "4e", 0.0165, 0.7041, 0.7701], ["H", "4e", 0.1623, 0.7405, 0.003], ["H", "4e", 0.213, -0.0325, 0.4421], ["H", "4e", 0.1889, 0.1286, 0.5927], ["H", "4e", 0.3031, 0.0847, 0.3234], ["H", "4e", 0.3164, 0.6083, 0.6262], ["H", "4e", 0.3296, 0.6152, 0.8259], ["H", "4e", 0.3716, 0.1712, 0.608], ["H", "4e", 0.3012, 0.1224, 0.8368], ["H", "4e", 0.3495, 0.7384, 0.8089], ["H", "4e", 0.3594, 0.2068, 0.3326], ["H", "4e", 0.4114, 0.6157, 0.1581], ["H", "4e", 0.5094, 0.616, 0.5558], ["B", "4e", 0.013, 0.5381, 0.7522], ["B", "4e", 0.1677, 0.6088, 0.4179], ["B", "4e", 0.2135, 0.5685, 0.2074], ["O", "4e", -0.0135, 0.6495, 0.6999], ["O", "4e", 0.0275, 0.5297, 0.3678], ["O", "4e", 0.1041, 0.0173, 0.6769], ["O", "4e", 0.0852, 0.7082, 0.4406], ["O", "4e", 0.1943, 0.5202, 0.8478], ["O", "4e", 0.2472, 0.1866, 0.5664], ["O", "4e", 0.2478, 0.6301, 0.3197], ["O", "4e", 0.2914, 0.5903, 0.1178], ["O", "4e", 0.304, 0.5671, 0.5453], ["O", "4e", 0.3584, 0.1394, 0.2852], ["O", "4e", 0.3783, 0.152, 0.9228], ["O", "4e", 0.3995, 0.6686, 0.8012]], "relaxed_in": "BLYP", "starting_structure": "one from the Crystallography Open Database (Clark, Acta Crystallographica, 1959, doi:10.1107/S0365110X59000457), to which we added H by geometry"}, "notes_on_the_results": {"notes": ["Elastic constants in GPa (atoms relaxed under strains of about 1%, x along a and y in the plane of a and b): C₁₁ = 51.0, C₁₂ = 10.5, C₁₃ = 12.1, C₂₂ = 38.5, C₂₃ = 9.0, C₃₃ = 43.6, C₄₄ = 13.6, C₅₅ = 12.2, C₆₆ = 13.8, C₁₅ = 1.0, C₂₅ = −1.2, C₃₅ = −6.3, C₄₆ = −1.1.", "A polycrystal, by Hill's mean: bulk modulus 21.4 GPa, shear modulus 14.3 GPa, Young's modulus 35.1 GPa, Poisson's ratio 0.23."]}, "run_times": {"this_calculation": ["Our DFT code, BLYP relaxation in a fixed cell for the elastic constants, 9 runs (116 atoms, 20 k-points): from 44 s to 3.6 min (both of those: 7 steps) on 16 vCPUs, summing to 15 min."]}}